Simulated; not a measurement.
{"material": "amorphous Ta₀.₇Si₀.₃O₂.₃₅ on GaN", "family": "amorphous insulators on GaN and silicon carbide", "design": {"channel": "GaN", "host": "Ta", "guest": "Si", "share": 0.3, "nitrogen": 0}, "what": "one periodic stack of amorphous Ta₀.₇Si₀.₃O₂.₃₅ and GaN(0001), with two interfaces", "formula": "Ga120Ta22H18N120O84Si10", "method": "Quenched from the melt with the learned potential PET-MAD, and partly relaxed in r²SCAN with the channel's inner planes held. The barriers use this stack's line-up, HSE06 edges for the channel, and dielectric-dependent PBE0 edges for the vibrating glass. The channel is two mirrored halves, whose backs are capped with hydrogen and face each other across a gap.", "check_against_measurements": {"summary": "Barriers for holes were compared with 18 photoemission values from three groups, mostly of simple oxides on GaN. A change of insulator within one group's values was 0.63 eV off, against 1.03 eV for predicting no change, but among the metal oxides alone it was hardly better than predicting no change. Barriers for electrons failed the same check (1.6 eV off, no better than no change), and oxynitrides, the interface's own dipole and the other properties are unchecked.", "properties": {"barrier for holes": {"bar": "missed, with an error in a change of 0.63 eV, where 0.5 was allowed and predicting no change gives 1.03", "least_change_taken_as_resolved": "0.65 eV"}}, "failed": {"barrier for electrons": "an error in a change of 1.63 eV, against a bar of 0.50 and 1.60 for predicting no change"}}, "known_limit": "Against 12 measured cases on GaN and SiC, ten of this method's conduction edges were within about 0.8 eV, as often high as low. MgO's was about 3 eV too low, and that of an oxide of Al and Ti 1.5 eV too high. So a change in the barrier for electrons between insulators was no better than predicting none.", "caveats": ["By our own rule, a cell is partly crystallised if its cations' strongest Bragg peak is over half a perfect crystal's. Glassy ones have 0.15 to 0.4 of it, and some lie between.", "The hybrid's gaps of these glasses can miss those of real films by about 2 eV either way. Silica's is 9.9 eV against a measured 8.9 (Afanas'ev and Stesmans, 2000), and MgO's barriers on GaN are 2.3 eV for holes and 0.1 for electrons, against a measured 1.2 and 2.8 (Supardan and colleagues, 2019)."], "against_photoemission": "This very pair wasn't compared. In the check's Ta₂O₅ on GaN, the insulator's conduction edge over the channel's valence edge is 0.78 eV above one group's measured value, and the barrier for holes is 0.44 eV above one group's measured value. This design may miss by another amount.", "quench_ps": 13.8, "partly_crystallised": false, "strongest_bragg_peak_of_the_cations": 0.326, "barriers_ev": {"electrons": 1.477, "holes": 1.56}, "r2scan_gap_at_one_k_point_ev": 2.103, "largest_force_left_ev_angstrom": 0.042, "structure_from_learned_potential": {"lattice_angstrom": [[9.567, 5.524, 0.0], [-9.567, 5.524, 0.0], [0.0, 0.0, 48.373]], "sites_fractional": [["Ga", 0.9971, 0.496, 0.5812], ["Ga", 0.1612, 0.8285, 0.578], ["Ga", 0.9964, 0.9984, 0.5736], ["Ga", 0.1599, 0.3321, 0.5818], ["Ga", 0.3285, 0.6666, 0.5841], ["Ga", 0.3326, 0.1672, 0.5797], ["Ga", 0.4986, 0.4968, 0.5782], ["Ga", 0.6588, 0.8276, 0.5807], ["Ga", 0.4966, 0.0003, 0.58], ["Ga", 0.6668, 0.3305, 0.5782], ["Ga", 0.8274, 0.6654, 0.581], ["Ga", 0.8314, 0.167, 0.5815], ["N", 0.1642, 0.6619, 0.5669], ["N", 0.3287, 0.9994, 0.5664], ["N", 0.1642, 0.1666, 0.5671], ["N", 0.33, 0.5002, 0.5689], ["N", 0.4939, 0.831, 0.5678], ["N", 0.4989, 0.3308, 0.5652], ["N", 0.6631, 0.6656, 0.5657], ["N", 0.8273, 0.9961, 0.5676], ["N", 0.6646, 0.1619, 0.5665], ["N", 0.8325, 0.5017, 0.5674], ["N", 0.9948, 0.8306, 0.5663], ["N", 0.9958, 0.3298, 0.566], ["Ga", 0.1668, 0.6646, 0.5268], ["Ga", 0.3334, 0.0004, 0.5263], ["Ga", 0.1682, 0.1688, 0.526], ["Ga", 0.3325, 0.5009, 0.5275], ["Ga", 0.4982, 0.8322, 0.5272], ["Ga", 0.5003, 0.3333, 0.5257], ["Ga", 0.6666, 0.6667, 0.5262], ["Ga", 0.8305, 0.9997, 0.5262], ["Ga", 0.6666, 0.1657, 0.5264], ["Ga", 0.8341, 0.5006, 0.5269], ["Ga", 0.9991, 0.8313, 0.5255], ["Ga", 0.9994, 0.333, 0.5267], ["N", 0.0, 0.5, 0.5131], ["N", 0.1667, 0.8333, 0.5131], ["N", 0.0, 0.0, 0.5131], ["N", 0.1667, 0.3333, 0.5131], ["N", 0.3333, 0.6667, 0.5131], ["N", 0.3333, 0.1667, 0.5131], ["N", 0.5, 0.5, 0.5131], ["N", 0.6667, 0.8333, 0.5131], ["N", 0.5, 0.0, 0.5131], ["N", 0.6667, 0.3333, 0.5131], ["N", 0.8333, 0.6667, 0.5131], ["N", 0.8333, 0.1667, 0.5131], ["Ga", 0.0, 0.5, 0.4726], ["Ga", 0.1667, 0.8333, 0.4726], ["Ga", 0.0, 0.0, 0.4726], ["Ga", 0.1667, 0.3333, 0.4726], ["Ga", 0.3333, 0.6667, 0.4726], ["Ga", 0.3333, 0.1667, 0.4726], ["Ga", 0.5, 0.5, 0.4726], ["Ga", 0.6667, 0.8333, 0.4726], ["Ga", 0.5, 0.0, 0.4726], ["Ga", 0.6667, 0.3333, 0.4726], ["Ga", 0.8333, 0.6667, 0.4726], ["Ga", 0.8333, 0.1667, 0.4726], ["N", 0.1667, 0.6667, 0.4594], ["N", 0.3333, 1.0, 0.4594], ["N", 0.1667, 0.1667, 0.4594], ["N", 0.3333, 0.5, 0.4594], ["N", 0.5, 0.8333, 0.4594], ["N", 0.5, 0.3333, 0.4594], ["N", 0.6667, 0.6667, 0.4594], ["N", 0.8333, 1.0, 0.4594], ["N", 0.6667, 0.1667, 0.4594], ["N", 0.8333, 0.5, 0.4594], ["N", 0.0, 0.8333, 0.4594], ["N", 1.0, 0.3333, 0.4594], ["Ga", 0.1667, 0.6667, 0.419], ["Ga", 0.3333, 1.0, 0.419], ["Ga", 0.1667, 0.1667, 0.419], ["Ga", 0.3333, 0.5, 0.419], ["Ga", 0.5, 0.8333, 0.419], ["Ga", 0.5, 0.3333, 0.419], ["Ga", 0.6667, 0.6667, 0.419], ["Ga", 0.8333, 1.0, 0.419], ["Ga", 0.6667, 0.1667, 0.419], ["Ga", 0.8333, 0.5, 0.419], ["Ga", 0.0, 0.8333, 0.419], ["Ga", 1.0, 0.3333, 0.419], ["N", 0.0, 0.5, 0.4057], ["N", 0.1667, 0.8333, 0.4057], ["N", 0.0, 0.0, 0.4057], ["N", 0.1667, 0.3333, 0.4057], ["N", 0.3333, 0.6667, 0.4057], ["N", 0.3333, 0.1667, 0.4057], ["N", 0.5, 0.5, 0.4057], ["N", 0.6667, 0.8333, 0.4057], ["N", 0.5, 0.0, 0.4057], ["N", 0.6667, 0.3333, 0.4057], ["N", 0.8333, 0.6667, 0.4057], ["N", 0.8333, 0.1667, 0.4057], ["Ga", 0.0, 0.5, 0.3653], ["Ga", 0.1667, 0.8333, 0.3653], ["Ga", 0.0, 0.0, 0.3653], ["Ga", 0.1667, 0.3333, 0.3653], ["Ga", 0.3333, 0.6667, 0.3653], ["Ga", 0.3333, 0.1667, 0.3653], ["Ga", 0.5, 0.5, 0.3653], ["Ga", 0.6667, 0.8333, 0.3653], ["Ga", 0.5, 0.0, 0.3653], ["Ga", 0.6667, 0.3333, 0.3653], ["Ga", 0.8333, 0.6667, 0.3653], ["Ga", 0.8333, 0.1667, 0.3653], ["N", 0.1667, 0.6667, 0.352], ["N", 0.3333, 1.0, 0.352], ["N", 0.1667, 0.1667, 0.352], ["N", 0.3333, 0.5, 0.352], ["N", 0.5, 0.8333, 0.352], ["N", 0.5, 0.3333, 0.352], ["N", 0.6667, 0.6667, 0.352], ["N", 0.8333, 1.0, 0.352], ["N", 0.6667, 0.1667, 0.352], ["N", 0.8333, 0.5, 0.352], ["N", 0.0, 0.8333, 0.352], ["N", 1.0, 0.3333, 0.352], ["H", 0.3333, 1.0, 0.3309], ["H", 0.1667, 0.1667, 0.3309], ["H", 0.3333, 0.5, 0.3309], ["H", 0.5, 0.8333, 0.3309], ["H", 0.6667, 0.6667, 0.3309], ["H", 0.6667, 0.1667, 0.3309], ["H", 0.8333, 0.5, 0.3309], ["H", 0.0, 0.8333, 0.3309], ["H", 1.0, 0.3333, 0.3309], ["Ga", 0.9987, 0.4963, 0.0029], ["Ga", 0.1704, 0.8371, 0.0048], ["Ga", 0.0087, 0.0083, 0.998], ["Ga", 0.1709, 0.3402, 0.0021], ["Ga", 0.3348, 0.6748, 0.0002], ["Ga", 0.3357, 0.1688, 0.0024], ["Ga", 0.5026, 0.5034, 0.0], ["Ga", 0.6696, 0.8355, 0.9996], ["Ga", 0.5006, 0.0034, 0.9998], ["Ga", 0.6686, 0.3368, 0.0016], ["Ga", 0.8429, 0.6672, 0.9981], ["Ga", 0.8377, 0.1664, 0.0006], ["N", 0.1667, 0.6655, 0.0145], ["N", 0.3393, 0.0053, 0.0155], ["N", 0.1703, 0.1722, 0.0139], ["N", 0.3378, 0.5085, 0.0132], ["N", 0.5032, 0.8387, 0.0132], ["N", 0.5014, 0.3382, 0.0138], ["N", 0.674, 0.6686, 0.0117], ["N", 0.8375, 0.9981, 0.0128], ["N", 0.6704, 0.1683, 0.0127], ["N", 0.8329, 0.5011, 0.0146], ["N", 0.0021, 0.8393, 0.0127], ["N", 0.0012, 0.3315, 0.015], ["Ga", 0.1671, 0.6658, 0.0545], ["Ga", 0.3353, 0.0014, 0.0549], ["Ga", 0.1664, 0.1666, 0.0539], ["Ga", 0.3342, 0.5014, 0.0537], ["Ga", 0.5007, 0.8343, 0.0535], ["Ga", 0.5002, 0.3344, 0.054], ["Ga", 0.6683, 0.667, 0.0528], ["Ga", 0.8342, 0.9993, 0.0532], ["Ga", 0.6673, 0.1666, 0.0534], ["Ga", 0.8329, 0.5006, 0.0542], ["Ga", 0.9988, 0.8342, 0.0534], ["Ga", 0.9998, 0.3325, 0.0545], ["N", 0.0, 0.5, 0.0669], ["N", 0.1667, 0.8333, 0.0669], ["N", 0.0, 0.0, 0.0669], ["N", 0.1667, 0.3333, 0.0669], ["N", 0.3333, 0.6667, 0.0669], ["N", 0.3333, 0.1667, 0.0669], ["N", 0.5, 0.5, 0.0669], ["N", 0.6667, 0.8333, 0.0669], ["N", 0.5, 0.0, 0.0669], ["N", 0.6667, 0.3333, 0.0669], ["N", 0.8333, 0.6667, 0.0669], ["N", 0.8333, 0.1667, 0.0669], ["Ga", 0.0, 0.5, 0.1074], ["Ga", 0.1667, 0.8333, 0.1074], ["Ga", 0.0, 0.0, 0.1074], ["Ga", 0.1667, 0.3333, 0.1074], ["Ga", 0.3333, 0.6667, 0.1074], ["Ga", 0.3333, 0.1667, 0.1074], ["Ga", 0.5, 0.5, 0.1074], ["Ga", 0.6667, 0.8333, 0.1074], ["Ga", 0.5, 0.0, 0.1074], ["Ga", 0.6667, 0.3333, 0.1074], ["Ga", 0.8333, 0.6667, 0.1074], ["Ga", 0.8333, 0.1667, 0.1074], ["N", 0.1667, 0.6667, 0.1206], ["N", 0.3333, 1.0, 0.1206], ["N", 0.1667, 0.1667, 0.1206], ["N", 0.3333, 0.5, 0.1206], ["N", 0.5, 0.8333, 0.1206], ["N", 0.5, 0.3333, 0.1206], ["N", 0.6667, 0.6667, 0.1206], ["N", 0.8333, 1.0, 0.1206], ["N", 0.6667, 0.1667, 0.1206], ["N", 0.8333, 0.5, 0.1206], ["N", 0.0, 0.8333, 0.1206], ["N", 1.0, 0.3333, 0.1206], ["Ga", 0.1667, 0.6667, 0.1611], ["Ga", 0.3333, 1.0, 0.1611], ["Ga", 0.1667, 0.1667, 0.1611], ["Ga", 0.3333, 0.5, 0.1611], ["Ga", 0.5, 0.8333, 0.1611], ["Ga", 0.5, 0.3333, 0.1611], ["Ga", 0.6667, 0.6667, 0.1611], ["Ga", 0.8333, 1.0, 0.1611], ["Ga", 0.6667, 0.1667, 0.1611], ["Ga", 0.8333, 0.5, 0.1611], ["Ga", 0.0, 0.8333, 0.1611], ["Ga", 1.0, 0.3333, 0.1611], ["N", 0.0, 0.5, 0.1743], ["N", 0.1667, 0.8333, 0.1743], ["N", 0.0, 0.0, 0.1743], ["N", 0.1667, 0.3333, 0.1743], ["N", 0.3333, 0.6667, 0.1743], ["N", 0.3333, 0.1667, 0.1743], ["N", 0.5, 0.5, 0.1743], ["N", 0.6667, 0.8333, 0.1743], ["N", 0.5, 0.0, 0.1743], ["N", 0.6667, 0.3333, 0.1743], ["N", 0.8333, 0.6667, 0.1743], ["N", 0.8333, 0.1667, 0.1743], ["Ga", 0.0, 0.5, 0.2148], ["Ga", 0.1667, 0.8333, 0.2148], ["Ga", 0.0, 0.0, 0.2148], ["Ga", 0.1667, 0.3333, 0.2148], ["Ga", 0.3333, 0.6667, 0.2148], ["Ga", 0.3333, 0.1667, 0.2148], ["Ga", 0.5, 0.5, 0.2148], ["Ga", 0.6667, 0.8333, 0.2148], ["Ga", 0.5, 0.0, 0.2148], ["Ga", 0.6667, 0.3333, 0.2148], ["Ga", 0.8333, 0.6667, 0.2148], ["Ga", 0.8333, 0.1667, 0.2148], ["N", 0.1667, 0.6667, 0.228], ["N", 0.3333, 1.0, 0.228], ["N", 0.1667, 0.1667, 0.228], ["N", 0.3333, 0.5, 0.228], ["N", 0.5, 0.8333, 0.228], ["N", 0.5, 0.3333, 0.228], ["N", 0.6667, 0.6667, 0.228], ["N", 0.8333, 1.0, 0.228], ["N", 0.6667, 0.1667, 0.228], ["N", 0.8333, 0.5, 0.228], ["N", 0.0, 0.8333, 0.228], ["N", 1.0, 0.3333, 0.228], ["H", 0.3333, 1.0, 0.2491], ["H", 0.1667, 0.1667, 0.2491], ["H", 0.3333, 0.5, 0.2491], ["H", 0.5, 0.8333, 0.2491], ["H", 0.6667, 0.6667, 0.2491], ["H", 0.6667, 0.1667, 0.2491], ["H", 0.8333, 0.5, 0.2491], ["H", 0.0, 0.8333, 0.2491], ["H", 1.0, 0.3333, 0.2491], ["Ta", 0.7007, 0.9545, 0.8356], ["O", 0.4128, 0.0979, 0.8103], ["O", 0.3752, 0.2222, 0.8523], ["O", 0.1839, 0.5558, 0.7549], ["Si", 0.0582, 0.1159, 0.687], ["Ta", 0.8248, 0.2527, 0.787], ["O", 0.0933, 0.649, 0.9282], ["O", 0.4159, 0.8983, 0.9094], ["O", 0.4641, 0.9891, 0.6177], ["O", 0.1333, 0.3217, 0.6186], ["O", 0.8661, 0.1459, 0.9638], ["O", 0.949, 0.517, 0.712], ["O", 0.1408, 0.4761, 0.663], ["O", 0.353, 0.0365, 0.7086], ["Si", 0.4391, 0.1244, 0.8432], ["O", 0.2388, 0.1817, 0.7791], ["O", 0.883, 0.7916, 0.7194], ["O", 0.7417, 0.764, 0.6727], ["O", 0.8095, 0.6891, 0.6177], ["Ta", 0.5412, 0.181, 0.9395], ["O", 0.3521, 0.7081, 0.9608], ["O", 0.1874, 0.9206, 0.9208], ["O", 0.2071, 0.3391, 0.7449], ["O", 0.0033, 0.1979, 0.6691], ["O", 0.5292, 0.3057, 0.7578], ["O", 0.4712, 0.9059, 0.7354], ["O", 0.6661, 0.1022, 0.7722], ["Si", 0.3238, 0.1057, 0.6815], ["O", 0.3889, 0.4462, 0.8707], ["Si", 0.8907, 0.7996, 0.6857], ["Ta", 0.2198, 0.0914, 0.933], ["O", 0.2601, 0.9854, 0.6585], ["O", 0.1475, 0.8091, 0.6155], ["O", 0.4844, 0.5206, 0.9618], ["O", 0.6845, 0.2019, 0.9151], ["O", 0.8426, 0.1685, 0.6188], ["Ta", 0.0416, 0.5909, 0.7442], ["O", 0.8427, 0.6132, 0.847], ["O", 0.8054, 0.3721, 0.8146], ["O", 0.9601, 0.3038, 0.9158], ["O", 0.6484, 0.3007, 0.616], ["O", 0.9712, 0.4665, 0.9664], ["O", 0.9993, 0.9626, 0.767], ["Ta", 0.3349, 0.5328, 0.7379], ["Si", 0.4852, 0.3856, 0.8586], ["O", 0.6354, 0.8145, 0.9622], ["O", 0.335, 0.7946, 0.6708], ["Si", 0.3292, 0.9121, 0.7292], ["O", 0.3632, 0.7349, 0.867], ["O", 0.3181, 0.691, 0.623], ["O", 0.6024, 0.9627, 0.8675], ["O", 0.0086, 0.1096, 0.7198], ["O", 0.0581, 0.057, 0.9602], ["O", 0.7712, 0.7272, 0.7966], ["Ta", 0.9844, 0.318, 0.6396], ["O", 0.8449, 0.3579, 0.6651], ["Ta", 0.5219, 0.3258, 0.6352], ["Ta", 0.447, 0.6315, 0.8808], ["Ta", 0.8095, 0.4819, 0.6823], ["O", 0.5783, 0.6997, 0.8492], ["O", 0.4053, 0.1843, 0.9159], ["O", 0.2274, 0.1745, 0.6889], ["O", 0.9255, 0.6801, 0.6757], ["O", 0.3545, 0.2047, 0.6168], ["O", 0.67, 0.4124, 0.7114], ["O", 0.7065, 0.5809, 0.7533], ["O", 0.1319, 0.1772, 0.9145], ["O", 0.4667, 0.5859, 0.657], ["O", 0.6041, 0.2094, 0.8471], ["Ta", 0.6566, 0.6667, 0.6393], ["Ta", 0.7309, 0.6823, 0.8323], ["O", 0.5958, 0.7024, 0.9072], ["Ta", 0.0251, 0.2198, 0.9418], ["Si", 0.5958, 0.4458, 0.7366], ["Ta", 0.4947, 0.6668, 0.9421], ["O", 0.4592, 0.6843, 0.7625], ["O", 0.3703, 0.979, 0.86], ["Ta", 0.0716, 0.1551, 0.7562], ["O", 0.3316, 0.5985, 0.7038], ["O", 0.188, 0.7659, 0.7269], ["Si", 0.9425, 0.5637, 0.9458], ["O", 0.8238, 0.8855, 0.842], ["O", 0.3416, 0.1578, 0.9646], ["O", 0.7333, 0.8769, 0.7533], ["O", 0.162, 0.3507, 0.9637], ["O", 0.2151, 0.8492, 0.9687], ["O", 0.0009, 0.9561, 0.6771], ["O", 0.6678, 0.4906, 0.6581], ["Ta", 0.5801, 0.881, 0.7639], ["O", 0.9647, 0.2026, 0.7784], ["O", 0.9807, 0.6989, 0.7652], ["Ta", 0.3051, 0.8698, 0.637], ["Ta", 0.2632, 0.8007, 0.9366], ["O", 0.8387, 0.4662, 0.9217], ["Ta", 0.3184, 0.6176, 0.6624], ["Ta", 0.384, 0.1509, 0.7755], ["O", 0.4693, 0.4736, 0.7296], ["Ta", 0.8588, 0.7717, 0.7578], ["O", 0.6317, 0.7933, 0.6179], ["O", 0.5817, 0.4713, 0.8312], ["O", 0.6365, 0.3248, 0.9638], ["O", 0.8063, 0.1321, 0.8232], ["O", 0.3117, 0.9803, 0.7589], ["O", 0.3398, 0.5935, 0.9143], ["Si", 0.4376, 0.8988, 0.876], ["O", 0.9877, 0.4642, 0.6178], ["O", 0.9012, 0.4056, 0.7634], ["O", 0.6155, 0.4078, 0.8777], ["O", 0.5861, 0.8773, 0.8048], ["Si", 0.837, 0.3346, 0.9068], ["O", 0.4961, 0.0228, 0.961], ["O", 0.857, 0.3717, 0.8741], ["Ta", 0.7491, 0.4059, 0.8492], ["O", 0.8918, 0.6587, 0.9618], ["O", 0.4715, 0.2285, 0.6698], ["O", 0.5295, 0.488, 0.6158]]}, "structure_after_r2scan": {"lattice_angstrom": [[9.567, 5.524, 0.0], [-9.567, 5.524, 0.0], [0.0, 0.0, 48.373]], "sites_fractional": [["Ga", 0.9983, 0.4967, 0.5808], ["Ga", 0.1637, 0.8298, 0.5783], ["Ga", 0.9978, 0.9989, 0.5742], ["Ga", 0.1613, 0.3332, 0.5813], ["Ga", 0.3299, 0.6672, 0.5839], ["Ga", 0.334, 0.168, 0.5798], ["Ga", 0.5005, 0.4971, 0.5781], ["Ga", 0.6599, 0.8275, 0.5805], ["Ga", 0.498, 0.0008, 0.5798], ["Ga", 0.6674, 0.3306, 0.5781], ["Ga", 0.8289, 0.6659, 0.5806], ["Ga", 0.833, 0.1677, 0.5812], ["N", 0.1657, 0.6632, 0.5669], ["N", 0.3304, 0.0003, 0.5664], ["N", 0.1656, 0.1671, 0.5672], ["N", 0.332, 0.5011, 0.5687], ["N", 0.4952, 0.8315, 0.5677], ["N", 0.4999, 0.331, 0.5651], ["N", 0.6644, 0.6659, 0.5655], ["N", 0.8287, 0.9965, 0.5676], ["N", 0.666, 0.1626, 0.5664], ["N", 0.833, 0.5015, 0.5672], ["N", 0.9971, 0.8316, 0.5664], ["N", 0.997, 0.3304, 0.5657], ["Ga", 0.167, 0.665, 0.5269], ["Ga", 0.3335, 0.0006, 0.5264], ["Ga", 0.1683, 0.1688, 0.5262], ["Ga", 0.3328, 0.5012, 0.5275], ["Ga", 0.4983, 0.8323, 0.5272], ["Ga", 0.5003, 0.3333, 0.5257], ["Ga", 0.6666, 0.6667, 0.5261], ["Ga", 0.8308, 0.9998, 0.5263], ["Ga", 0.6667, 0.1658, 0.5264], ["Ga", 0.834, 0.5005, 0.5268], ["Ga", 0.9994, 0.8316, 0.5257], ["Ga", 0.9996, 0.3331, 0.5265], ["N", 0.0, 0.5, 0.5131], ["N", 0.1667, 0.8333, 0.5131], ["N", 0.0, 0.0, 0.5131], ["N", 0.1667, 0.3333, 0.5131], ["N", 0.3333, 0.6667, 0.5131], ["N", 0.3333, 0.1667, 0.5131], ["N", 0.5, 0.5, 0.5131], ["N", 0.6667, 0.8333, 0.5131], ["N", 0.5, 0.0, 0.5131], ["N", 0.6667, 0.3333, 0.5131], ["N", 0.8333, 0.6667, 0.5131], ["N", 0.8333, 0.1667, 0.5131], ["Ga", 0.0, 0.5, 0.4726], ["Ga", 0.1667, 0.8333, 0.4726], ["Ga", 0.0, 0.0, 0.4726], ["Ga", 0.1667, 0.3333, 0.4726], ["Ga", 0.3333, 0.6667, 0.4726], ["Ga", 0.3333, 0.1667, 0.4726], ["Ga", 0.5, 0.5, 0.4726], ["Ga", 0.6667, 0.8333, 0.4726], ["Ga", 0.5, 0.0, 0.4726], ["Ga", 0.6667, 0.3333, 0.4726], ["Ga", 0.8333, 0.6667, 0.4726], ["Ga", 0.8333, 0.1667, 0.4726], ["N", 0.1667, 0.6667, 0.4594], ["N", 0.3333, 1.0, 0.4594], ["N", 0.1667, 0.1667, 0.4594], ["N", 0.3333, 0.5, 0.4594], ["N", 0.5, 0.8333, 0.4594], ["N", 0.5, 0.3333, 0.4594], ["N", 0.6667, 0.6667, 0.4594], ["N", 0.8333, 1.0, 0.4594], ["N", 0.6667, 0.1667, 0.4594], ["N", 0.8333, 0.5, 0.4594], ["N", 0.0, 0.8333, 0.4594], ["N", 1.0, 0.3333, 0.4594], ["Ga", 0.1667, 0.6667, 0.419], ["Ga", 0.3333, 1.0, 0.419], ["Ga", 0.1667, 0.1667, 0.419], ["Ga", 0.3333, 0.5, 0.419], ["Ga", 0.5, 0.8333, 0.419], ["Ga", 0.5, 0.3333, 0.419], ["Ga", 0.6667, 0.6667, 0.419], ["Ga", 0.8333, 1.0, 0.419], ["Ga", 0.6667, 0.1667, 0.419], ["Ga", 0.8333, 0.5, 0.419], ["Ga", 0.0, 0.8333, 0.419], ["Ga", 1.0, 0.3333, 0.419], ["N", 0.0, 0.5, 0.4057], ["N", 0.1667, 0.8333, 0.4057], ["N", 0.0, 0.0, 0.4057], ["N", 0.1667, 0.3333, 0.4057], ["N", 0.3333, 0.6667, 0.4057], ["N", 0.3333, 0.1667, 0.4057], ["N", 0.5, 0.5, 0.4057], ["N", 0.6667, 0.8333, 0.4057], ["N", 0.5, 0.0, 0.4057], ["N", 0.6667, 0.3333, 0.4057], ["N", 0.8333, 0.6667, 0.4057], ["N", 0.8333, 0.1667, 0.4057], ["Ga", 0.0, 0.5, 0.3653], ["Ga", 0.1667, 0.8333, 0.3653], ["Ga", 0.0, 0.0, 0.3653], ["Ga", 0.1667, 0.3333, 0.3653], ["Ga", 0.3333, 0.6667, 0.3653], ["Ga", 0.3333, 0.1667, 0.3653], ["Ga", 0.5, 0.5, 0.3653], ["Ga", 0.6667, 0.8333, 0.3653], ["Ga", 0.5, 0.0, 0.3653], ["Ga", 0.6667, 0.3333, 0.3653], ["Ga", 0.8333, 0.6667, 0.3653], ["Ga", 0.8333, 0.1667, 0.3653], ["N", 0.1667, 0.6667, 0.352], ["N", 0.3333, 1.0, 0.352], ["N", 0.1667, 0.1667, 0.352], ["N", 0.3333, 0.5, 0.352], ["N", 0.5, 0.8333, 0.352], ["N", 0.5, 0.3333, 0.352], ["N", 0.6667, 0.6667, 0.352], ["N", 0.8333, 1.0, 0.352], ["N", 0.6667, 0.1667, 0.352], ["N", 0.8333, 0.5, 0.352], ["N", 0.0, 0.8333, 0.352], ["N", 1.0, 0.3333, 0.352], ["H", 0.3333, 1.0, 0.3309], ["H", 0.1667, 0.1667, 0.3309], ["H", 0.3333, 0.5, 0.3309], ["H", 0.5, 0.8333, 0.3309], ["H", 0.6667, 0.6667, 0.3309], ["H", 0.6667, 0.1667, 0.3309], ["H", 0.8333, 0.5, 0.3309], ["H", 0.0, 0.8333, 0.3309], ["H", 1.0, 0.3333, 0.3309], ["Ga", 0.9985, 0.4956, 0.0024], ["Ga", 0.1715, 0.8347, 0.003], ["Ga", 0.0079, 0.0066, 0.998], ["Ga", 0.1696, 0.3384, 0.0012], ["Ga", 0.3334, 0.6724, 0.0013], ["Ga", 0.3346, 0.1657, 0.0015], ["Ga", 0.5011, 0.5023, 0.9996], ["Ga", 0.6699, 0.835, 0.0001], ["Ga", 0.5006, 0.001, 0.9995], ["Ga", 0.6666, 0.3335, 0.0002], ["Ga", 0.8433, 0.6661, 0.9976], ["Ga", 0.8365, 0.1651, 0.0003], ["N", 0.1654, 0.6639, 0.0147], ["N", 0.3384, 0.0024, 0.0149], ["N", 0.1704, 0.1712, 0.0135], ["N", 0.3363, 0.5054, 0.0132], ["N", 0.5039, 0.8373, 0.0135], ["N", 0.5003, 0.3363, 0.013], ["N", 0.6738, 0.6672, 0.0114], ["N", 0.8379, 0.9979, 0.0128], ["N", 0.6696, 0.167, 0.0125], ["N", 0.8312, 0.4984, 0.0138], ["N", 0.0036, 0.8378, 0.0121], ["N", 0.0008, 0.3304, 0.0145], ["Ga", 0.1666, 0.6659, 0.0545], ["Ga", 0.3348, 0.0006, 0.0544], ["Ga", 0.1666, 0.1669, 0.0536], ["Ga", 0.3337, 0.5006, 0.0537], ["Ga", 0.5008, 0.8346, 0.0537], ["Ga", 0.5001, 0.3341, 0.0535], ["Ga", 0.6683, 0.6667, 0.0527], ["Ga", 0.8343, 0.9995, 0.0533], ["Ga", 0.667, 0.1666, 0.0533], ["Ga", 0.8325, 0.5001, 0.0537], ["Ga", 0.9995, 0.8341, 0.0531], ["Ga", 0.9999, 0.3326, 0.0542], ["N", 0.0, 0.5, 0.0669], ["N", 0.1667, 0.8333, 0.0669], ["N", 0.0, 0.0, 0.0669], ["N", 0.1667, 0.3333, 0.0669], ["N", 0.3333, 0.6667, 0.0669], ["N", 0.3333, 0.1667, 0.0669], ["N", 0.5, 0.5, 0.0669], ["N", 0.6667, 0.8333, 0.0669], ["N", 0.5, 0.0, 0.0669], ["N", 0.6667, 0.3333, 0.0669], ["N", 0.8333, 0.6667, 0.0669], ["N", 0.8333, 0.1667, 0.0669], ["Ga", 0.0, 0.5, 0.1074], ["Ga", 0.1667, 0.8333, 0.1074], ["Ga", 0.0, 0.0, 0.1074], ["Ga", 0.1667, 0.3333, 0.1074], ["Ga", 0.3333, 0.6667, 0.1074], ["Ga", 0.3333, 0.1667, 0.1074], ["Ga", 0.5, 0.5, 0.1074], ["Ga", 0.6667, 0.8333, 0.1074], ["Ga", 0.5, 0.0, 0.1074], ["Ga", 0.6667, 0.3333, 0.1074], ["Ga", 0.8333, 0.6667, 0.1074], ["Ga", 0.8333, 0.1667, 0.1074], ["N", 0.1667, 0.6667, 0.1206], ["N", 0.3333, 1.0, 0.1206], ["N", 0.1667, 0.1667, 0.1206], ["N", 0.3333, 0.5, 0.1206], ["N", 0.5, 0.8333, 0.1206], ["N", 0.5, 0.3333, 0.1206], ["N", 0.6667, 0.6667, 0.1206], ["N", 0.8333, 1.0, 0.1206], ["N", 0.6667, 0.1667, 0.1206], ["N", 0.8333, 0.5, 0.1206], ["N", 0.0, 0.8333, 0.1206], ["N", 1.0, 0.3333, 0.1206], ["Ga", 0.1667, 0.6667, 0.1611], ["Ga", 0.3333, 1.0, 0.1611], ["Ga", 0.1667, 0.1667, 0.1611], ["Ga", 0.3333, 0.5, 0.1611], ["Ga", 0.5, 0.8333, 0.1611], ["Ga", 0.5, 0.3333, 0.1611], ["Ga", 0.6667, 0.6667, 0.1611], ["Ga", 0.8333, 1.0, 0.1611], ["Ga", 0.6667, 0.1667, 0.1611], ["Ga", 0.8333, 0.5, 0.1611], ["Ga", 0.0, 0.8333, 0.1611], ["Ga", 1.0, 0.3333, 0.1611], ["N", 0.0, 0.5, 0.1743], ["N", 0.1667, 0.8333, 0.1743], ["N", 0.0, 0.0, 0.1743], ["N", 0.1667, 0.3333, 0.1743], ["N", 0.3333, 0.6667, 0.1743], ["N", 0.3333, 0.1667, 0.1743], ["N", 0.5, 0.5, 0.1743], ["N", 0.6667, 0.8333, 0.1743], ["N", 0.5, 0.0, 0.1743], ["N", 0.6667, 0.3333, 0.1743], ["N", 0.8333, 0.6667, 0.1743], ["N", 0.8333, 0.1667, 0.1743], ["Ga", 0.0, 0.5, 0.2148], ["Ga", 0.1667, 0.8333, 0.2148], ["Ga", 0.0, 0.0, 0.2148], ["Ga", 0.1667, 0.3333, 0.2148], ["Ga", 0.3333, 0.6667, 0.2148], ["Ga", 0.3333, 0.1667, 0.2148], ["Ga", 0.5, 0.5, 0.2148], ["Ga", 0.6667, 0.8333, 0.2148], ["Ga", 0.5, 0.0, 0.2148], ["Ga", 0.6667, 0.3333, 0.2148], ["Ga", 0.8333, 0.6667, 0.2148], ["Ga", 0.8333, 0.1667, 0.2148], ["N", 0.1667, 0.6667, 0.228], ["N", 0.3333, 1.0, 0.228], ["N", 0.1667, 0.1667, 0.228], ["N", 0.3333, 0.5, 0.228], ["N", 0.5, 0.8333, 0.228], ["N", 0.5, 0.3333, 0.228], ["N", 0.6667, 0.6667, 0.228], ["N", 0.8333, 1.0, 0.228], ["N", 0.6667, 0.1667, 0.228], ["N", 0.8333, 0.5, 0.228], ["N", 0.0, 0.8333, 0.228], ["N", 1.0, 0.3333, 0.228], ["H", 0.3333, 1.0, 0.2491], ["H", 0.1667, 0.1667, 0.2491], ["H", 0.3333, 0.5, 0.2491], ["H", 0.5, 0.8333, 0.2491], ["H", 0.6667, 0.6667, 0.2491], ["H", 0.6667, 0.1667, 0.2491], ["H", 0.8333, 0.5, 0.2491], ["H", 0.0, 0.8333, 0.2491], ["H", 1.0, 0.3333, 0.2491], ["Ta", 0.6925, 0.9662, 0.8348], ["O", 0.4073, 0.1215, 0.8097], ["O", 0.3655, 0.2516, 0.8495], ["O", 0.1937, 0.5697, 0.7547], ["Si", 0.0636, 0.117, 0.6858], ["Ta", 0.8244, 0.2584, 0.7862], ["O", 0.0907, 0.6475, 0.926], ["O", 0.4181, 0.9355, 0.9088], ["O", 0.4686, 0.9912, 0.6176], ["O", 0.1368, 0.3257, 0.6181], ["O", 0.8585, 0.1432, 0.9633], ["O", 0.9564, 0.5229, 0.712], ["O", 0.1438, 0.4809, 0.6624], ["O", 0.3579, 0.0489, 0.7122], ["Si", 0.4268, 0.1489, 0.8427], ["O", 0.2478, 0.1692, 0.7684], ["O", 0.8937, 0.801, 0.7186], ["O", 0.7466, 0.7654, 0.6723], ["O", 0.8132, 0.6904, 0.6172], ["Ta", 0.5287, 0.1652, 0.9385], ["O", 0.3517, 0.7006, 0.9629], ["O", 0.1794, 0.9125, 0.9203], ["O", 0.2, 0.3457, 0.745], ["O", 0.0104, 0.2009, 0.668], ["O", 0.5483, 0.308, 0.7572], ["O", 0.4842, 0.9032, 0.7299], ["O", 0.6675, 0.1132, 0.7699], ["Si", 0.3317, 0.1085, 0.6829], ["O", 0.3754, 0.4735, 0.87], ["Si", 0.8971, 0.8035, 0.685], ["Ta", 0.2117, 0.082, 0.9321], ["O", 0.2703, 0.9832, 0.661], ["O", 0.1571, 0.8174, 0.6158], ["O", 0.4811, 0.5223, 0.9614], ["O", 0.6759, 0.2017, 0.9133], ["O", 0.8469, 0.1727, 0.6185], ["Ta", 0.048, 0.5988, 0.7443], ["O", 0.8258, 0.6174, 0.8425], ["O", 0.796, 0.3771, 0.8141], ["O", 0.9516, 0.2962, 0.915], ["O", 0.6502, 0.3003, 0.6158], ["O", 0.9776, 0.4713, 0.9656], ["O", 0.9949, 0.967, 0.7674], ["Ta", 0.3399, 0.535, 0.7385], ["Si", 0.4715, 0.4171, 0.8549], ["O", 0.6431, 0.8202, 0.9619], ["O", 0.3491, 0.7964, 0.6709], ["Si", 0.3408, 0.9121, 0.7289], ["O", 0.3527, 0.7618, 0.8665], ["O", 0.3224, 0.6922, 0.6228], ["O", 0.5909, 0.9863, 0.8653], ["O", 0.011, 0.1089, 0.7183], ["O", 0.0497, 0.0512, 0.96], ["O", 0.7652, 0.7357, 0.7946], ["Ta", 0.9883, 0.3219, 0.6394], ["O", 0.8496, 0.3604, 0.665], ["Ta", 0.5261, 0.3261, 0.6357], ["Ta", 0.4428, 0.6606, 0.8798], ["Ta", 0.8167, 0.4861, 0.6824], ["O", 0.5746, 0.7358, 0.8505], ["O", 0.3967, 0.1832, 0.9152], ["O", 0.2325, 0.1764, 0.688], ["O", 0.9316, 0.6836, 0.675], ["O", 0.3593, 0.2047, 0.6169], ["O", 0.6736, 0.4175, 0.7104], ["O", 0.7135, 0.5868, 0.7517], ["O", 0.1167, 0.1623, 0.9136], ["O", 0.4692, 0.5818, 0.6561], ["O", 0.592, 0.2275, 0.8476], ["Ta", 0.661, 0.6663, 0.6392], ["Ta", 0.7188, 0.6946, 0.8301], ["O", 0.5805, 0.6917, 0.907], ["Ta", 0.0176, 0.2114, 0.9414], ["Si", 0.6014, 0.4467, 0.7366], ["Ta", 0.4981, 0.6761, 0.9433], ["O", 0.467, 0.6904, 0.7619], ["O", 0.3567, 0.0035, 0.8594], ["Ta", 0.0702, 0.1567, 0.7546], ["O", 0.3371, 0.5938, 0.7038], ["O", 0.1938, 0.7733, 0.7254], ["Si", 0.9451, 0.566, 0.9451], ["O", 0.8169, 0.8975, 0.8396], ["O", 0.3342, 0.1398, 0.9639], ["O", 0.7361, 0.8837, 0.7507], ["O", 0.1581, 0.3439, 0.9626], ["O", 0.2144, 0.8321, 0.967], ["O", 0.0056, 0.9586, 0.6749], ["O", 0.6749, 0.4927, 0.6574], ["Ta", 0.5841, 0.8874, 0.7614], ["O", 0.9595, 0.2036, 0.7766], ["O", 0.9885, 0.7101, 0.7647], ["Ta", 0.3132, 0.8713, 0.6376], ["Ta", 0.2673, 0.791, 0.9344], ["O", 0.836, 0.465, 0.9219], ["Ta", 0.3242, 0.6173, 0.6628], ["Ta", 0.3976, 0.147, 0.7723], ["O", 0.4676, 0.4655, 0.7311], ["Ta", 0.8632, 0.7774, 0.757], ["O", 0.634, 0.791, 0.6175], ["O", 0.5455, 0.5092, 0.8269], ["O", 0.6286, 0.31, 0.9624], ["O", 0.8024, 0.144, 0.8218], ["O", 0.3457, 0.967, 0.7613], ["O", 0.3507, 0.6684, 0.9152], ["Si", 0.4289, 0.9262, 0.8752], ["O", 0.99, 0.4666, 0.6173], ["O", 0.9097, 0.4182, 0.764], ["O", 0.6084, 0.4401, 0.8716], ["O", 0.5887, 0.89, 0.8029], ["Si", 0.8315, 0.3326, 0.9068], ["O", 0.497, 0.0123, 0.9608], ["O", 0.8524, 0.3765, 0.874], ["Ta", 0.7479, 0.4137, 0.8489], ["O", 0.8914, 0.6585, 0.9611], ["O", 0.478, 0.2296, 0.6705], ["O", 0.5352, 0.487, 0.6153]]}, "definitions": "The barrier for holes is the channel's valence edge less the insulator's, and that for electrons is the insulator's conduction edge less the channel's. By our own rule, the glass's valence edge passes over one filled level for every 20 anions, which in oxides usually puts it 0.2 to 0.7 eV under the highest, and with nitrogen can put it further. Its conduction edge passes over up to as many empty levels that are spread over fewer than ten atoms.", "run_times": ["r²SCAN and HSE06 on the channel's crystal (4 atoms): 11 s on 16 vCPUs (Intel Xeon).", "melt, quench and vibrations of the glass with PET-MAD, 6 runs (104 atoms): 1,249 to 1,874 s each on 4 vCPUs (AMD EPYC, Intel Xeon).", "r²SCAN relaxation of the glass in the DFT code, 6 runs (104 atoms): 142 to 403 s each on 16 vCPUs (AMD EPYC, Intel Xeon).", "levels of the glass in the DFT code, once with HSE06 and twice with dielectric-dependent PBE0, 6 runs (104 atoms): 232 to 567 s each on 16 vCPUs (AMD EPYC, Intel Xeon).", "melt and quench of the insulator on the channel with PET-MAD, 10 runs (284 atoms): 684 to 1,584 s each on 16 vCPUs (AMD EPYC, Intel Xeon).", "r²SCAN relaxation of the stack in the DFT code, 10 runs (374 atoms): 424 to 780 s each on 16 vCPUs (AMD EPYC)."]}